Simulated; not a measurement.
{"title": "HBr turning OH into H₂O, on hydroxylated monoclinic ZrO₂(001), with 7.5 bridging OH per nm²", "sort": "an anion's removal by an acid", "process": "chemical etching, by neutral molecules or atoms in a vacuum, with no ions, light or solvent", "equation": "*Zr + *OH + HBr(g) → *Zr–Br + H₂O(g)", "notation": "A star marks an atom that is bound to the rest of the solid, a dot a dangling bond, and (g) one molecule or atom in the gas.", "surface": "hydroxylated monoclinic ZrO₂(001), with 7.5 bridging OH per nm².", "molecules": ["HBr, hydrogen bromide"], "series": [{"series": "A molecule parts over two of the surface's atoms (the proton's relay: none; the surface: hydroxylated monoclinic ZrO₂(001), with 7.5 bridging OH per nm²; the atoms to which its halves are drawn: Zr and OH)", "what_changes": "the etchant", "here": "HBr"}, {"series": "A molecule parts over two of the surface's atoms (the etchant: HBr; the proton's relay: none; the atoms to which its halves are drawn: a cation and OH)", "what_changes": "the surface and its site", "here": "hydroxylated monoclinic ZrO₂(001), with 7.5 bridging OH per nm²; Zr and OH"}], "method": {"slab": "The slab was cut from the bulk crystal, with 4 trilayers, of which the lowest is held. Water was split on it, at places that were sought with the learned potential PET-MAD and ranked in r²SCAN+rVV10. Its back has the same ending, which is held too. For this record DFT relaxed all but the 36 held atoms of the slab's 120 (Zr₃₂H₁₆O₇₂), in a periodic cell of 10.26 by 10.46 Å at 90° (1.07 nm²) that is 27.5 Å high. The cell's sides and the held atoms' places were set beforehand, with our DFT code, another plane-wave PAW code.", "dft": "Plane-wave PAW DFT in VASP 6.6.1, with a cutoff of 500 eV, the Γ point alone, Gaussian smearing of 0.01 eV and a dipole correction. Each gas is one molecule in a box, at the same cutoff. The PAW datasets are VASP's Br_GW, H_GW, O_GW_new and Zr_sv_GW, whose projectors are applied in real space on slabs. Structures were converged on r²SCAN+rVV10's own forces, to 0.03 eV/Å unless a doubt says otherwise, by our optimiser, in which a learned potential only chooses the next point. Each energy is then a single point from a fresh start, with its total moment held at a whole number. Where a closed shell on a slab had orbitals that polarise easily, or a narrow gap, a start with opposed moments was tried too, and a triplet if that won, if the gap was narrow or, in r²SCAN+rVV10, if one atom had filled and empty levels close together. A molecule with a small gap was tried at other total moments. Other methods began from r²SCAN+rVV10's moments, and on a slab kept an open shell's total. The lowest state is given, and that search can miss a lower one. The values in HSE06-D3(BJ), rev-vdW-DF2 and RPBE are such single points on r²SCAN+rVV10's structures, and not those methods' own minima or saddles. RPBE has no dispersion term, so can put a state that dispersion binds, as it does a large adsorbed molecule, far too high. Short launches in RPBE start each run, seed its spins, and print the charges of r²SCAN+rVV10's orbitals, which they then hold still. Their energies and forces, of which VASP can warn, aren't used. HSE06's exact exchange is on VASP's coarser grid (PRECFOCK = Fast), which by an estimate puts about 1% of such cases off by 0.02 to 0.05 eV, or over 10% of a small value.", "search": "Paths were searched with the potential PET-MAD (PET-MAD-S 1.6, learned from r²SCAN without spin), with D3(BJ) added. From 7 choices of reacting atoms it relaxed 179 poses with the bonds half made, tried to climb from 8 of them to saddles, and drove the bonds from 16 other starts, and found 11 paths, repeats included. The choices were of these sorts: over two bonded atoms; over two atoms that aren't bonded. 4 of the lowest paths were then tried in DFT. The record gives one that runs downhill from the gas if there is one, and otherwise the lowest, preferring those without side reactions. A lower path, or another reaction altogether, may exist. Any barrier between the gas and the path's start wasn't searched for in DFT. Beside those counts, a second search from 27 new starts, with another learned potential, offered DFT two further paths. The lowest product was also sought by a second search, from new starts.", "zero_point_terms": "They are harmonic, from the vibrations of 12 atoms at and around the reacting bonds, with all the others held. DFT's are from central differences of 0.03 Å, which soften the turning of an X–H, so that a free H₂'s or HF's reads up to about 200i cm⁻¹. "}, "known_errors": ["This sort of step hasn't been checked against measurements. Where 17 saddles from the same search were set against experiments, mostly for small molecules on silicon and metals, r²SCAN+rVV10's energy from the gas was off by 0.38 eV on average (70% of their mean size), and too low in 16. These checks, and any counts of repeated searches, are from calculations in our DFT code, another code. The quickest 26 of 28 steps that were searched afresh in both codes had the same sort of outcome, though in one a search found only a part of the path. Their r²SCAN+rVV10 barriers and other energies differed by a mean 0.018 eV (under 2%), and by at most 0.05 eV but for two reaction energies (0.13 and 0.28 eV), whose searches probably found different products. The other 2 weren't compared.", "In a random 44 steps with a whole barrier, a harder search from another seed moved that by a mean 0.04 eV (3%), and lowered no highest saddle by over 0.05 eV, but in two it found only a barrier 0.3 or 0.5 eV (5 or 48%) higher. Of eight with a partial or stray path, it lowered one by 1.05 eV (75% of those barriers' mean). Of 11 with no barrier, it gave a saddle in one. ", "Energies are electronic ones, extrapolated to no smearing, with no zero-point, thermal or entropy terms and no spin–orbit coupling. They hold for this slab and coverage, and the slab's size wasn't varied for this case."], "reacting_bonds": {"mechanism_searched": "The molecule's Br goes to Zr. Its H goes to OH, which leaves as H₂O.", "site_and_mechanism": "over two bonded atoms", "bonds_to_form": ["Zr93–Br121", "O113–H122"], "bonds_to_break": ["Br121–H122"], "bonds_free_to_break_or_stay": ["O113–Zr93", "O113–Zr98"]}, "outcome": "No barrier was found along this path. DFT followed it downhill to the reacted state. It starts 0.41 eV below the reactants apart, with the gas's nearest atom 1.8 Å from one of the surface's. That took a rough scan of the bonds' lengths out of a shallow minimum, which rose by no more than 0.02 eV. The step's largest rise is from the path's end to the products apart.", "values": [{"quantity": "barrier from the path's start to its end", "definition": "No saddle was found, in r²SCAN+rVV10. The other methods didn't test that.", "eV": {"r²SCAN+rVV10": 0.0}}, {"quantity": "largest rise", "definition": "Each method's own largest rise from one state to a later one, between the reactants and the products, among the states that it calculated. In r²SCAN+rVV10 it's from the path's end to the products apart.", "eV": {"r²SCAN+rVV10": 1.28, "HSE06-D3(BJ)": 1.18, "rev-vdW-DF2": 1.1, "RPBE": 0.39}, "agreement": "The slab's 3 methods with dispersion span 0.18 eV, or 14% of r²SCAN+rVV10's value.", "zero_point_term_to_add_eV": {"r²SCAN+rVV10": -0.11}}, {"quantity": "adsorption energy", "definition": "The energy of the path's start less that of the reactants apart. It's negative where the gas binds, before it reacts. Only places near the reacting sites were searched.", "eV": {"r²SCAN+rVV10": -0.41, "HSE06-D3(BJ)": -0.45, "rev-vdW-DF2": -0.37, "RPBE": 0.05}, "agreement": "The slab's 3 methods with dispersion agree on the sign, and span 0.08 eV, or 20% of r²SCAN+rVV10's value. RPBE, without dispersion, has the opposite sign to r²SCAN+rVV10.", "zero_point_term_to_add_eV": {"r²SCAN+rVV10": 0.05}}, {"quantity": "reaction energy", "definition": "The energy of the products apart less that of the reactants apart. It's negative where the step releases energy. The surface after was relaxed from this path's end, and may not be in its lowest form.", "eV": {"r²SCAN+rVV10": 0.18, "HSE06-D3(BJ)": 0.0, "rev-vdW-DF2": 0.13, "RPBE": -0.01}, "agreement": "The slab's 3 methods with dispersion span 0.18 eV, or 100% of r²SCAN+rVV10's value.", "zero_point_term_to_add_eV": {"r²SCAN+rVV10": 0.04}}, {"quantity": "reaction energy to the lowest product found", "definition": "The same equation's energy, to the lowest product of a separate search over sites and conformers, which a learned potential proposed and DFT relaxed. No path to that product was calculated. This case's series take this value. Its route or site: over two bonded atoms. In it Zr94 is bonded to O108, O90, O103, O86, O78, O82 and Br121; Zr97 is bonded to O105, O92, O86, O102, O81 and Br121; Br121 is bonded to Zr97 and Zr94. r²SCAN+rVV10 chose that product, and in RPBE the record's other one is lower.", "eV": {"r²SCAN+rVV10": 0.05, "HSE06-D3(BJ)": -0.16, "rev-vdW-DF2": 0.05}}, {"quantity": "reaction energy before anything leaves", "definition": "The energy of the path's end less that of the reactants apart.", "eV": {"r²SCAN+rVV10": -1.1, "HSE06-D3(BJ)": -1.18, "rev-vdW-DF2": -0.97, "RPBE": -0.4}, "agreement": "The slab's 3 methods with dispersion agree on the sign, and span 0.21 eV, or 19% of r²SCAN+rVV10's value. RPBE, without dispersion, has the same sign as r²SCAN+rVV10.", "zero_point_term_to_add_eV": {"r²SCAN+rVV10": 0.15}}, {"quantity": "desorption energy of what leaves", "definition": "The energy of the products apart less that of the path's end. It includes the surface's relaxation afterwards, and no barrier to it was searched for.", "eV": {"r²SCAN+rVV10": 1.28, "HSE06-D3(BJ)": 1.18, "rev-vdW-DF2": 1.1, "RPBE": 0.39}, "agreement": "The slab's 3 methods with dispersion agree on the sign, and span 0.18 eV, or 14% of r²SCAN+rVV10's value. RPBE, without dispersion, has the same sign as r²SCAN+rVV10.", "zero_point_term_to_add_eV": {"r²SCAN+rVV10": -0.11}}], "states": {"about": "All of these are r²SCAN+rVV10's, unless a key names another method. An atom's number is its place in the cell, and a bonded neighbour is any atom within about 1.3 times the sum of the covalent radii, which at a saddle can be a mere contact. Energies count from the surface before the step, with any arriving gas far away. Stiff vibrations are the harmonic ones above 1300 cm⁻¹, of the atoms around the reacting bonds alone. A slab's gap and edges are those of the whole thin slab at its k-points, surface states and underside included, so they aren't the material's own. Where a molecule has no bound empty level, its LUMO is a state of its box. The dipole is the whole cell's, and is positive where its positive end is on top. Bader's charges are from VASP's smooth valence density, in basins that critic2 found, and in tests lay up to 0.23 e from those of our DFT code (about 6% of Si's, and 10% of H's). ", "in_order": [{"state": "the surface before the step", "is": "a minimum", "lengths_Å": {"O113–Zr93": 2.22, "O113–Zr98": 2.16}, "stiff_vibrations_per_cm": [3536, 3810], "bonded_neighbours_Å": {"Zr93": "O105 2.02, O89 2.06, O104 2.20, O85 2.21, O113 2.22, O80 2.24, O81 2.29", "Zr98": "O108 1.96, O91 2.07, O85 2.09, O113 2.16, O101 2.17, O82 2.22", "O113": "H119 0.96, Zr98 2.16, Zr93 2.22"}, "bader_charges_e": {"Zr93": 2.67, "Zr98": 2.64, "O113": -1.32}, "gap_eV": {"r²SCAN+rVV10": 4.39, "HSE06-D3(BJ)": 5.52}, "band_edges_from_the_vacuum_eV": {"r²SCAN+rVV10": {"highest_filled": -7.1, "lowest_empty": -2.71}, "HSE06-D3(BJ)": {"highest_filled": -7.86, "lowest_empty": -2.35}}, "dipole_e_Å": -0.02}, {"state": "the arriving gas", "is": "a molecule of HBr", "lengths_Å": {"Br121–H122": 1.42}, "stiff_vibrations_per_cm": [2650], "bonded_neighbours_Å": {"Br121": "H122 1.42", "H122": "Br121 1.42"}, "bader_charges_e": {"Br121": -0.13, "H122": 0.13}, "homo_lumo_gap_eV": {"r²SCAN+rVV10": 6.77, "HSE06-D3(BJ)": 7.31}}, {"state": "the path's start", "is": "a minimum", "energy_eV": -0.41, "lengths_Å": {"Zr93–Br121": 3.82, "O113–H122": 1.84, "Br121–H122": 1.46, "O113–Zr93": 2.27, "O113–Zr98": 2.21}, "stiff_vibrations_per_cm": [2136, 3547, 3756], "bonded_neighbours_Å": {"Zr93": "O105 2.02, O89 2.04, O104 2.19, O85 2.21, O80 2.24, O113 2.27, O81 2.29", "Zr98": "O108 1.96, O91 2.06, O85 2.08, O101 2.18, O113 2.21, O82 2.22", "O113": "H119 0.97, Zr98 2.21, Zr93 2.27", "Br121": "H122 1.46", "H122": "Br121 1.46"}, "bader_charges_e": {"Zr93": 2.67, "Zr98": 2.63, "O113": -1.32, "Br121": -0.27, "H122": 0.24, "sum over the atoms from the gas": -0.03}, "gap_eV": {"r²SCAN+rVV10": 4.37, "HSE06-D3(BJ)": 5.43}, "dipole_e_Å": -0.21}, {"state": "the path's end", "is": "a minimum", "energy_eV": -1.1, "lengths_Å": {"Zr93–Br121": 3.32, "O113–H122": 0.96, "Br121–H122": 3.78, "O113–Zr93": 2.93, "O113–Zr98": 2.33}, "stiff_vibrations_per_cm": [1610, 2983, 3603, 3776], "bonded_neighbours_Å": {"Zr93": "O89 1.98, O105 2.02, O104 2.16, O80 2.21, O85 2.22, O81 2.29, Br121 3.32", "Zr98": "O108 1.97, O91 2.02, O85 2.06, O101 2.16, O82 2.20, O113 2.33", "O113": "H122 0.96, H119 1.01, Zr98 2.33", "Br121": "Zr99 2.87, Zr93 3.32", "H122": "O113 0.96"}, "bader_charges_e": {"Zr93": 2.65, "Zr98": 2.63, "O113": -1.34, "Br121": -0.7, "H122": 0.65}, "gap_eV": {"r²SCAN+rVV10": 3.59, "HSE06-D3(BJ)": 4.49}, "dipole_e_Å": -0.17, "other_bonds_since_the_reactants": "Zr99–Br121 formed"}, {"state": "the surface after the step", "is": "a minimum", "lengths_Å": {"Zr93–Br121": 3.34}, "stiff_vibrations_per_cm": [3641], "bonded_neighbours_Å": {"Zr93": "O105 1.97, O89 1.98, O104 2.15, O85 2.21, O80 2.26, O81 2.31, Br121 3.34", "Zr98": "O108 1.93, O91 1.98, O85 2.05, O101 2.13, O82 2.19", "Br121": "Zr99 2.79, Zr93 3.34"}, "bader_charges_e": {"Zr93": 2.64, "Zr98": 2.59, "Br121": -0.68}, "gap_eV": {"r²SCAN+rVV10": 3.49, "HSE06-D3(BJ)": 4.39}, "band_edges_from_the_vacuum_eV": {"r²SCAN+rVV10": {"highest_filled": -6.71, "lowest_empty": -3.21}, "HSE06-D3(BJ)": {"highest_filled": -7.24, "lowest_empty": -2.86}}, "dipole_e_Å": -0.33, "other_bonds_since_the_reactants": "Zr99–Br121 formed"}, {"state": "the leaving gas", "is": "a molecule of H₂O", "lengths_Å": {"O113–H122": 0.96}, "stiff_vibrations_per_cm": [1632, 3782, 3885], "bonded_neighbours_Å": {"O113": "H119 0.96, H122 0.96", "H122": "O113 0.96"}, "bader_charges_e": {"O113": -1.23, "H122": 0.61}, "homo_lumo_gap_eV": {"r²SCAN+rVV10": 7.19, "HSE06-D3(BJ)": 7.96}}]}, "structures": {"about": "Positions in Å of the reacting groups and the atoms that hold them, with the vacuum along +z. The minima and saddles are r²SCAN+rVV10's. The slab is periodic in its plane, so two bonded atoms may be printed a cell apart.", "the path's start": "O80 0.91 8.75 13.65; O81 2.78 6.53 14.22; O82 2.78 11.76 14.23; O85 3.23 9.21 14.54; O89 -0.05 7.01 15.32; O91 5.08 12.23 15.34; Zr93 1.72 8.01 15.60; Zr98 3.81 10.69 15.87; Zr99 -1.31 5.46 15.87; O101 5.63 9.64 16.46; O104 0.56 9.74 16.30; O105 2.52 6.57 16.78; O108 2.44 11.76 16.79; O113 2.94 9.12 17.16; H119 3.58 8.46 17.45; Br121 0.61 8.12 19.25; H122 1.68 8.70 18.44", "the path's end": "O80 0.87 8.78 13.68; O81 2.73 6.50 14.25; O82 2.83 11.73 14.23; O85 3.18 9.16 14.69; O89 -0.02 6.87 15.13; O91 5.10 12.23 15.34; Zr93 1.57 7.94 15.61; Zr98 3.88 10.71 15.86; Zr99 -1.32 5.49 16.02; O101 5.67 9.63 16.40; O104 0.62 9.70 16.42; O105 2.81 6.89 16.81; O108 2.47 11.72 16.80; O113 3.25 9.29 17.61; H119 3.29 8.28 17.55; Br121 -0.07 6.80 18.25; H122 2.54 9.53 18.21"}, "run_times": ["search for the step's paths with the learned potential PET-MAD and D3(BJ) (122 atoms): 3,551 s on 16 vCPUs (AMD EPYC).", "starts for a second search with the learned potential PET-MAD and D3(BJ) (122 atoms): 283 s on 8 vCPUs (AMD EPYC).", "searches for saddles and their ends with a learned potential, and not DFT (122 atoms): 131 s on one shared H100.", "single points on a second search's paths with the learned potential PET-MAD and D3(BJ) (122 atoms): 200 s on 4 vCPUs (AMD EPYC).", "r²SCAN+rVV10 relaxation in VASP, with the learned potential PET-MAD choosing the steps, 7 runs (119 to 122 atoms): 399 to 689 s each on 32 vCPUs (AMD EPYC, Intel Xeon).", "r²SCAN+rVV10 single point in VASP, after a rough start in RPBE, 9 runs (119 to 122 atoms): 228 to 458 s each on 32 vCPUs (AMD EPYC, Intel Xeon).", "r²SCAN+rVV10 relaxation of a molecule in VASP, with the learned potential PET-MAD choosing the steps, 2 runs (2 to 3 atoms): 61 to 106 s each on 8 vCPUs (AMD EPYC).", "r²SCAN+rVV10 single point of a molecule in VASP, after a rough start in RPBE, 2 runs (2 to 3 atoms): 83 to 95 s each on 8 vCPUs (AMD EPYC).", "r²SCAN+rVV10 search for saddles and their ends in VASP, with the learned potential PET-MAD choosing the steps (122 atoms): 4,248 s on 32 vCPUs (Intel Xeon).", "search for the lowest product with the learned potential PET-MAD and D3(BJ) (122 atoms): 411 s on 16 vCPUs (AMD EPYC).", "first guesses at the step's saddles with the learned potential PET-MAD and D3(BJ) (122 atoms): 360 s on 16 vCPUs (AMD EPYC).", "relaxations with a learned potential, and not DFT (119 atoms): 23 s on one shared H100.", "checks of the proposed structures with the learned potential PET-MAD and D3(BJ) (122 atoms): 59 s on 8 vCPUs (AMD EPYC).", "relaxations with the learned potential PET-MAD and D3(BJ) (119 atoms): 59 s on 8 vCPUs (Intel Xeon).", "rev-vdW-DF2 single point in VASP, after a rough start in RPBE, 5 runs (119 to 122 atoms): 211 to 324 s each on 16 vCPUs (AMD EPYC, Intel Xeon).", "RPBE single point in VASP, after a rough start in RPBE, 5 runs (119 to 122 atoms): 213 to 295 s each on 16 vCPUs (AMD EPYC, Intel Xeon).", "HSE06-D3(BJ) single point in VASP, after a rough start in RPBE, 5 runs (119 to 122 atoms): 628 to 1,043 s each on 32 vCPUs (AMD EPYC, Intel Xeon).", "rev-vdW-DF2 single point of a molecule in VASP, after a rough start in RPBE, 2 runs (2 to 3 atoms): 26 to 32 s each on 8 vCPUs (AMD EPYC).", "RPBE single point of a molecule in VASP, after a rough start in RPBE, 2 runs (2 to 3 atoms): 14 to 15 s each on 8 vCPUs (AMD EPYC).", "HSE06-D3(BJ) single point of a molecule in VASP, after a rough start in RPBE, 2 runs (2 to 3 atoms): 23 s each on 8 vCPUs (AMD EPYC).", "r²SCAN+rVV10 force constants by finite differences in VASP, 4 runs (119 to 122 atoms): 4,703 to 5,187 s each on 32 vCPUs (AMD EPYC, Intel Xeon).", "r²SCAN+rVV10 force constants by finite differences in VASP, 2 runs (2 to 3 atoms): 238 to 329 s each on 8 vCPUs (AMD EPYC)."]}